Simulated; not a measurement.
{"material": "amorphous SiO₂/largely crystalline HfO₂ with an oxide layer of 75% Be and 25% Ge", "family": "dipole layers between amorphous silica and largely crystalline hafnia", "design": {"dopant": "Be", "codopant": "Ge", "share": 25}, "added_cations_1e14_per_cm2": {"Be": 5.44, "Ge": 1.81}, "method": "Learned potentials made this structure. NEP89 quenched the two films, and PET-MAD relaxed them, and then, with every mass set to 25 u, melted the middle of the stack at 5000 K, held it at 3200 K for 4.5 ps, cooled it to 1400 K in 9 ps and then to 100 K, and relaxed it. r²SCAN at 500 eV (PAW, Γ point, dipole correction) then relaxed it for up to 12 steps, towards 0.12 eV/Å. Atoms tagged 0 stayed where the potentials put them, and those tagged 2 moved as one body. The undoped stacks' and crystalline oxides' values were calculated beforehand in the DFT code, with the same PAW files. A threshold shift is the vacuum step of a blank, which is the same stack with a layer of HfO₂, less this stack's.", "check_against_measurements": "This method missed its check: for six elements, differences between mean shifts were 0.32 V off, where 0.25 was allowed and predicting no change gives 0.44. That supports a large change's direction, and not its size. The other quantities are unchecked. No measured shift was compared for Be. No measured shift was compared for Ge.", "limits": "There is no silicon channel, gate metal or fixed charge, and the layer was put at the interface by hand. The potentials have no explicit long-range electrostatics. PET-MAD's energies favour large dipoles more than r²SCAN's do, so it probably exaggerates differences between layers. The slab's free faces can set its gap. The melt's height is fixed by an assumed volume for each oxide, which the added thickness mostly repeats.", "note": "This is one small glass. Its step scatters from glass to glass by 0.6 to 1.2 V, depending on the layer, so only the mean of many is a prediction. A state's shares are as the DFT code divides it among the atoms, and another division would give other shares.", "zero_of_the_shifts": "The blank only adds HfO₂ to HfO₂, which should shift nothing, yet its vacuum step lies 0.26 ± 0.05 V from that of the stack with no layer, for an unknown cause. So the zero of these shifts is unsure by about that much, and those from the blank were mostly more negative than the measured ones.", "threshold_shift_of_all_cells_V": {"mean": 0.095, "standard_error": 0.079, "cells": 124, "mean_from_the_stack_with_no_layer": 0.355}, "r2SCAN": {"vacuum_step_hafnia_less_silica_eV": -1.645, "slab_gap_eV": 3.919, "highest_filled_state_shares": {"O": 0.94, "Si": 0.03, "Hf": 0.0, "Be": 0.02, "Ge": 0.0}, "lowest_empty_state_shares": {"O": 0.4, "Si": 0.0, "Hf": 0.6, "Be": 0.0, "Ge": 0.0}, "threshold_shift_V": 0.12, "largest_force_left_eV_per_angstrom": 0.063, "dopants": {"Be": {"effective_coordination_number": 3.1, "oxygen_bond_angstrom": 1.58, "share_of_its_oxygens_on_Si": 0.37, "share_of_its_oxygens_on_Hf": 0.58}, "Ge": {"effective_coordination_number": 4.53, "oxygen_bond_angstrom": 1.801, "share_of_its_oxygens_on_Si": 0.3, "share_of_its_oxygens_on_Hf": 0.6}}, "Si_O_Si_bridges": 43, "oxygens_on_one_Si": 10, "O_O_bonds": 0}, "structure_from_the_learned_potentials": {"cell_angstrom": [10.5, 10.5, 28.0], "elements": "O Si Si O O O Si O O O O Si O Si Si O Si Si O O O Si Si O O O O O O O O O Si O O O Si Si O O O Si O O O O Si O Si O Si O O O O Si O O Si Si O O Si Si O O Si O Si O O O Hf O O Hf O O Hf O O O Hf Hf Hf O O Hf O O Hf O O Hf O O O Hf O O O O O O Hf Hf O O O O O O O O O O O Hf Hf O O O O O O Hf Hf O O Hf O O Hf Hf Hf O O O O Hf O Hf Hf Hf Be O O Be O Be Ge Be O O O O Ge O Be O O Be", "tags": "110111100111101011111011101101111001010000000011000001100111110010010000122122112221122122111222111111122111211212221221112122122211222221111221111111111111111111", "positions_angstrom": [[1.375, 2.435, 9.686], [1.936, 8.186, 9.438], [0.545, 3.571, 8.887], [1.115, 2.666, 12.376], [0.003, 4.541, 10.058], [4.739, 1.583, 13.134], [4.229, 1.491, 11.631], [4.433, 6.752, 5.3], [5.133, 9.379, 5.796], [7.137, 9.554, 9.556], [4.844, 5.509, 9.589], [9.633, 5.641, 10.872], [10.207, 3.652, 14.338], [8.955, 9.348, 6.936], [6.025, 8.951, 13.554], [5.259, 4.156, 5.356], [0.539, 8.056, 11.98], [8.753, 9.989, 12.487], [3.522, 9.06, 18.805], [5.255, 0.87, 10.564], [8.559, 4.96, 11.844], [8.358, 6.497, 8.19], [3.458, 8.165, 11.839], [5.898, 5.052, 12.148], [3.582, 2.98, 11.184], [4.256, 7.725, 7.737], [8.904, 6.547, 9.714], [0.043, 6.499, 11.913], [6.817, 6.023, 8.114], [4.671, 8.925, 12.629], [2.215, 4.005, 14.396], [7.329, 9.145, 12.591], [6.205, 0.409, 9.365], [9.848, 2.943, 7.912], [9.446, 10.3, 8.15], [2.014, 8.274, 12.624], [4.066, 5.213, 5.734], [2.069, 2.268, 11.142], [5.896, 3.523, 7.766], [5.955, 1.586, 5.84], [10.474, 4.151, 5.623], [6.244, 3.152, 6.22], [1.408, 8.662, 7.973], [2.59, 8.597, 5.732], [10.284, 9.016, 6.011], [8.441, 7.936, 7.51], [7.145, 4.144, 11.694], [9.164, 10.446, 10.942], [6.064, 0.06, 6.454], [7.864, 3.404, 6.034], [1.165, 8.214, 6.44], [2.559, 4.74, 5.286], [1.379, 4.453, 7.789], [7.554, 1.361, 9.241], [2.731, 0.795, 11.458], [1.242, 4.994, 6.238], [0.971, 6.608, 6.269], [2.435, 6.622, 9.2], [1.069, 2.847, 13.987], [8.505, 0.024, 9.486], [3.805, 6.633, 11.701], [6.952, 4.067, 10.032], [9.262, 3.897, 6.698], [3.867, 6.323, 8.527], [3.197, 8.787, 10.306], [5.434, 0.229, 7.954], [4.122, 8.143, 6.139], [0.644, 8.404, 10.382], [6.134, 4.733, 8.827], [9.126, 5.378, 7.34], [7.634, 10.082, 6.297], [3.843, 5.244, 7.333], [3.831, 2.14, 17.25], [5.538, 7.708, 20.897], [5.537, 10.431, 20.704], [0.252, 2.448, 17.418], [9.038, 7.707, 20.896], [7.29, 5.221, 22.658], [0.417, 7.827, 17.03], [0.156, 3.763, 18.89], [9.04, 10.431, 20.704], [0.287, 2.781, 22.708], [9.038, 3.928, 22.285], [9.018, 4.965, 18.573], [9.224, 5.056, 15.265], [3.787, 5.222, 22.659], [9.036, 2.457, 20.896], [5.541, 5.076, 18.548], [3.787, 8.03, 22.711], [7.287, 2.78, 22.714], [9.043, 10.168, 18.579], [8.797, 6.213, 16.969], [7.111, 3.78, 18.368], [9.039, 9.178, 22.287], [0.288, 8.03, 22.71], [0.289, 10.472, 22.661], [3.64, 0.646, 15.669], [2.047, 5.286, 18.506], [3.938, 6.373, 19.058], [7.41, 5.166, 14.596], [7.278, 6.354, 19.046], [7.446, 1.106, 19.001], [0.229, 1.074, 19.054], [0.287, 5.222, 22.659], [2.038, 3.928, 22.285], [7.244, 7.651, 17.414], [1.615, 4.144, 16.859], [9.165, 1.111, 17.068], [7.288, 10.47, 22.661], [5.311, 8.326, 17.46], [8.974, 8.747, 16.999], [9.04, 5.181, 20.701], [3.809, 1.05, 19.052], [2.039, 10.43, 20.704], [5.538, 5.182, 20.703], [5.538, 2.457, 20.898], [7.264, 9.093, 18.846], [5.538, 3.928, 22.286], [7.287, 6.593, 21.185], [5.622, 1.109, 17.246], [6.9, 1.967, 15.114], [0.311, 8.982, 18.798], [2.038, 2.456, 20.896], [1.973, 1.381, 17.304], [3.788, 2.781, 22.712], [3.788, 1.341, 21.187], [7.435, 2.128, 17.141], [7.288, 8.03, 22.713], [2.037, 5.182, 20.702], [2.038, 9.178, 22.286], [3.902, 3.914, 18.285], [2.313, 6.991, 17.418], [0.287, 6.592, 21.184], [5.539, 9.178, 22.287], [0.286, 1.342, 21.186], [2.037, 7.708, 20.894], [3.788, 10.472, 22.662], [9.965, 8.927, 12.813], [0.22, 6.307, 18.845], [1.909, 10.222, 18.583], [5.977, 5.95, 16.759], [7.287, 1.342, 21.187], [3.787, 6.593, 21.185], [5.391, 10.042, 18.631], [3.781, 4.044, 14.671], [7.278, 2.778, 12.475], [6.25, 7.623, 14.522], [7.699, 1.88, 13.627], [4.307, 5.446, 14.573], [4.791, 5.622, 11.35], [5.886, 5.944, 14.906], [2.032, 0.459, 15.718], [0.474, 6.163, 15.52], [4.539, 2.97, 15.514], [8.671, 0.728, 13.459], [9.092, 3.665, 16.794], [5.171, 1.226, 14.807], [1.152, 1.562, 14.952], [1.527, 4.963, 15.498], [5.912, 10.113, 14.661], [1.445, 9.533, 16.544], [3.768, 7.697, 18.035]]}, "structure_after_r2SCAN": {"cell_angstrom": [10.5, 10.5, 28.0], "elements": "O Si Si O O O Si O O O O Si O Si Si O Si Si O O O Si Si O O O O O O O O O Si O O O Si Si O O O Si O O O O Si O Si O Si O O O O Si O O Si Si O O Si Si O O Si O Si O O O Hf O O Hf O O Hf O O O Hf Hf Hf O O Hf O O Hf O O Hf O O O Hf O O O O O O Hf Hf O O O O O O O O O O O Hf Hf O O O O O O Hf Hf O O Hf O O Hf Hf Hf O O O O Hf O Hf Hf Hf Be O O Be O Be Ge Be O O O O Ge O Be O O Be", "tags": "110111100111101011111011101101111001010000000011000001100111110010010000122122112221122122111222111111122111211212221221112122122211222221111221111111111111111111", "positions_angstrom": [[1.386, 2.361, 9.536], [1.946, 8.191, 9.421], [0.545, 3.571, 8.887], [1.045, 2.684, 12.113], [0.006, 4.507, 10.092], [4.824, 1.662, 12.959], [4.231, 1.504, 11.514], [4.433, 6.752, 5.3], [5.133, 9.379, 5.796], [7.182, 9.568, 9.56], [4.84, 5.492, 9.582], [9.658, 5.658, 10.859], [10.135, 3.857, 13.978], [8.955, 9.348, 6.936], [6.052, 9.117, 13.452], [5.259, 4.156, 5.356], [0.567, 8.064, 11.96], [8.818, 10.063, 12.436], [3.409, 9.355, 18.372], [5.256, 0.837, 10.497], [8.53, 5.1, 11.871], [8.358, 6.497, 8.19], [3.484, 8.219, 11.793], [5.849, 4.986, 12.081], [3.568, 2.96, 11.007], [4.256, 7.725, 7.737], [8.945, 6.56, 9.7], [0.086, 6.499, 11.907], [6.817, 6.023, 8.114], [4.684, 9.012, 12.567], [2.145, 4.218, 13.971], [7.351, 9.301, 12.491], [6.237, 0.401, 9.332], [9.848, 2.943, 7.912], [9.446, 10.3, 8.15], [2.044, 8.293, 12.596], [4.066, 5.213, 5.734], [2.074, 2.223, 10.983], [5.896, 3.523, 7.766], [5.955, 1.586, 5.84], [10.474, 4.151, 5.623], [6.244, 3.152, 6.22], [1.408, 8.662, 7.973], [2.59, 8.597, 5.732], [10.284, 9.016, 6.011], [8.441, 7.936, 7.51], [7.172, 4.182, 11.637], [9.242, 10.52, 10.903], [6.064, 0.06, 6.454], [7.864, 3.404, 6.034], [1.165, 8.214, 6.44], [2.559, 4.74, 5.286], [1.379, 4.453, 7.789], [7.564, 1.376, 9.206], [2.737, 0.783, 11.403], [1.242, 4.994, 6.238], [0.971, 6.608, 6.269], [2.442, 6.623, 9.212], [0.992, 3.047, 13.676], [8.53, 0.059, 9.474], [3.88, 6.705, 11.642], [7.038, 4.128, 9.988], [9.262, 3.897, 6.698], [3.867, 6.323, 8.527], [3.198, 8.828, 10.268], [5.434, 0.229, 7.954], [4.122, 8.143, 6.139], [0.656, 8.402, 10.369], [6.134, 4.733, 8.827], [9.126, 5.378, 7.34], [7.634, 10.082, 6.297], [3.843, 5.244, 7.333], [3.702, 2.476, 16.869], [5.438, 8.024, 20.429], [5.436, 10.747, 20.236], [0.158, 2.74, 16.964], [8.937, 8.023, 20.428], [7.189, 5.537, 22.19], [0.308, 8.093, 16.57], [0.065, 4.096, 18.414], [8.94, 10.747, 20.236], [0.186, 3.096, 22.24], [8.937, 4.244, 21.817], [8.913, 5.303, 18.081], [9.119, 5.325, 14.757], [3.686, 5.538, 22.19], [8.935, 2.773, 20.428], [5.443, 5.36, 18.161], [3.686, 8.346, 22.242], [7.187, 3.096, 22.246], [8.946, 10.448, 18.101], [8.673, 6.511, 16.437], [7.037, 4.104, 17.981], [8.938, 9.493, 21.819], [0.188, 8.346, 22.242], [0.188, 10.788, 22.193], [3.535, 0.879, 15.354], [1.958, 5.593, 18.042], [3.831, 6.69, 18.607], [7.227, 5.188, 14.33], [7.191, 6.695, 18.568], [7.33, 1.411, 18.555], [0.104, 1.371, 18.607], [0.186, 5.538, 22.19], [1.938, 4.243, 21.817], [7.104, 7.953, 16.852], [1.588, 4.43, 16.408], [9.073, 1.412, 16.634], [7.187, 10.786, 22.193], [5.158, 8.591, 17.013], [8.898, 9.03, 16.526], [8.939, 5.497, 20.233], [3.766, 1.349, 18.613], [1.938, 10.746, 20.236], [5.438, 5.498, 20.234], [5.438, 2.773, 20.43], [7.145, 9.417, 18.287], [5.438, 4.244, 21.817], [7.187, 6.909, 20.717], [5.527, 1.416, 16.767], [6.887, 2.168, 14.8], [0.201, 9.274, 18.349], [1.938, 2.772, 20.428], [1.887, 1.712, 16.987], [3.687, 3.097, 22.243], [3.687, 1.657, 20.718], [7.376, 2.461, 16.771], [7.188, 8.345, 22.244], [1.936, 5.497, 20.234], [1.938, 9.493, 21.818], [3.794, 4.217, 17.921], [2.222, 7.298, 16.953], [0.186, 6.908, 20.716], [5.438, 9.494, 21.819], [0.186, 1.658, 20.717], [1.937, 8.024, 20.426], [3.687, 10.787, 22.194], [9.969, 8.929, 12.774], [0.112, 6.637, 18.334], [1.793, 10.5, 18.145], [5.848, 6.183, 16.398], [7.186, 1.658, 20.719], [3.687, 6.909, 20.716], [5.27, 10.32, 18.159], [3.698, 4.275, 14.298], [7.427, 2.766, 12.259], [6.35, 7.774, 14.404], [7.779, 1.94, 13.466], [4.15, 5.721, 14.283], [4.791, 5.636, 11.27], [5.773, 6.08, 14.599], [1.952, 0.675, 15.355], [0.393, 6.412, 15.076], [4.491, 3.24, 15.152], [8.779, 0.793, 13.42], [9.002, 3.98, 16.351], [5.174, 1.398, 14.663], [1.045, 1.821, 14.707], [1.46, 5.237, 15.053], [5.916, 10.258, 14.568], [1.346, 9.834, 16.121], [3.658, 7.994, 17.578]]}, "run_times": ["melt and quench of 2 cells with the learned potential PET-MAD, 64 runs (162 atoms): 2,275 to 5,627 s each on 4 vCPUs (AMD EPYC, Intel Xeon).", "r²SCAN relaxation, 128 runs (162 atoms): 109 to 960 s each on 16 vCPUs (AMD EPYC, Intel Xeon).", "HSE06 single point, 4 runs (162 atoms): 334 to 816 s each on 16 vCPUs (AMD EPYC, Intel Xeon)."]}